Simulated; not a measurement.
{"formula": "BaZnF4", "space_group": "Cmc2_1", "property": "point defect", "of": {"defect": "Li on Zn's site"}, "method": {"name": "r²SCAN supercell at one k-point, searched from several starting structures in PBEsol, relaxed in VASP, given its energies by single points in our DFT code, corrected for its size, and set against HSE06's band edges", "program": "VASP 6.6.1 for the supercells' structures, with our DFT code for their energies, our DFT code for the band edges and the permittivity, and pydefect 0.10.1 for the correction", "known_error": "Twenty-four acceptors' levels were 0.26 eV from measured ones on average, and mostly too deep, and localised holes were up to 0.8 eV too deep; formation energies were 0.5 eV off for Schottky and Frenkel pairs, nearly all in halides, and a like calculation of neutral oxygen vacancies was 0.8 eV off. All those tests but the oxygen vacancies' had VASP's energies for the supercells, and not our DFT code's. The cells weren't relaxed again in our DFT code, which would usually change the energies only slightly. A capture's relaxation and emission peak are more sensitive to that."}, "notes": ["Charges from +1 to −1 were calculated, in a supercell of 48 atoms whose images lie 9.5 Å apart. There, at one mean-value k-point, away from Γ, VASP relaxed nine defect structures with PBEsol, and then, with r²SCAN, the best at each charge that the defect held. A relaxation stops, often at its first step in the second functional, once it is predicted to gain under 4 meV more in the first or 8 meV in the second, and that gain is counted. One that runs out of steps may have up to 50 meV left. The size correction (after Kumagai and Oba) uses a static permittivity of 9.7 to 16.3 by axis.", "The remaining notes are on the crystal's structure and ground state.", "The gap of a halide in r²SCAN is typically 25 to 35% too narrow, by our tests."], "caution": "Some of these results are doubtful; see the notes after them.", "values": {"host_band_gap_eV": 7.14, "stable_charges": [0, -1], "further_charges_may_be_stable": true, "transition_levels": [{"charges": "0/-1", "above_valence_band_eV": 1.85, "below_conduction_band_eV": 5.28, "kind": "hole localised at the defect"}], "formation_energy_with_fermi_level_at_valence_band_top_eV": {"0": 0.48, "-1": 2.33}, "formation_energy_with_fermi_level_in_mid_gap_eV": -1.23, "growth_for_these_energies": {"favours_the_defect": "most", "chemical_potentials_from_elements_at_0_K_eV": {"Li": -5.34, "Zn": -5.73}, "in_equilibrium_with": ["F₂ gas at 1000 K and 1 bar", "solid BaF₂ from the Materials Project", "solid Ba₆Zn₇F₂₆ from the Materials Project", "solid LiBaF₃ from the Materials Project"]}, "unpaired_electrons": {"0": 1, "-1": 0}, "capture_of_a_carrier": {"charge_before": 0, "captures": "electron", "zero_phonon_line_eV": 5.29, "relaxation_energy_eV": 1.72, "mean_phonon_energy_meV": 60, "huang_rhys_factor": 28.5, "classical_barrier_to_nonradiative_capture_eV": 1.86, "emission_peak_if_radiative_eV": 3.57, "emission_width_at_300_K_eV": 0.83}}, "structure": {"cell": {"a": 4.212, "b": 14.497, "c": 5.823}, "sites": [["Ba", "4a", 0, 0.1463, 0], ["Zn", "4a", 0, 0.4122, 0.0375], ["F", "4a", 0, 0.0777, 0.5483], ["F", "4a", 0, 0.3012, 0.2394], ["F", "4a", 0, 0.3312, 0.767], ["F", "4a", 0, 0.4718, 0.3615]], "relaxed_in": "r²SCAN", "starting_structure": "a measured one from the Crystallography Open Database"}, "ground_state": {"method": "r²SCAN", "program": "our DFT code", "energy_above_hull_meV_per_atom": 2, "magnetic_order": "none"}, "notes_on_the_results": {"notes": ["Aligned by the mean electrostatic potential, HSE06's valence-band top lies 1.31 eV below r²SCAN's, and its conduction-band bottom 0.45 eV above r²SCAN's, whose gap is 5.37 eV with the supercell's settings. Unless it is said below, a deep level stays put while those edges move, so its depth changes by that edge's shift.", "The formation energies and levels are from single points in our DFT code with r²SCAN, at the same k-point, on the structures that VASP relaxed: the perfect cell's and the defect's at a charge of −1, and also as the trapped hole distorts it. The elements' energies are our DFT code's too, as the chemical potentials are. The structures, the spins, the orbitals that decide which states count and the relaxation that follows a capture are VASP's. So are r²SCAN's own gap and band edges above, and the energy by which the perfect crystal traps a carrier, which therefore compares only roughly with the energies here.", "At the level (0/−1) the hole is localised on a single Zn (one with 6 F neighbours). Its energy is taken from the orbital that it empties, in the distorted cell with that orbital filled, since r²SCAN would spread it out, and moves with the valence-band top from r²SCAN to HSE06. It isn't known whether the defect can turn positive, since no starting structure put a second hole into the first one's distortion.", "At a charge of −1, it has 5 F at 1.93 to 2.08 Å, where Zn had 6 F at 1.96 to 2.11 Å (of which 1 F is now 2.46 Å away). At a charge of 0 the defect has the localised hole. 58% of its orbital is on one Zn, with 40% in all on four F nearby. The Zn's 6 bonds to F, of 1.98 to 2.13 Å, shorten by between 0.01 and 0.17 Å.", "These energies put the crystal 2 meV per atom above its competing phases of other formulas, which is within the functional's error, so it is taken as level with them, which narrows the chemical potentials' range or fixes them.", "At a charge of 0 the defect can capture an electron from the conduction-band bottom, which frees 5.29 eV. The atoms then move, by 5.8 amu^½ Å in mass-weighted distance, and give 1.72 eV to phonons, so the emission peaks at 3.57 eV. Of that relaxation, 0.63 eV is the correction for the cell's size, mostly for the ions' polarisation beyond it. The motion and its forces are only those within the cell. By the forces that set off that motion, the phonons' mean energy is 60 meV, and so the Huang–Rhys factor is 28. That makes the band 0.76 eV wide at half its height in the cold, and 0.83 eV at 300 K. The two states' parabolas cross 1.9 eV up, which is the classical barrier to capture without light. Any error in HSE06's gap passes into these energies. Stiff modes rule the phonons' mean energy, so the Huang–Rhys factor is a lower bound. The electron is taken from its band's edge, though by this method it first traps itself in this crystal, by 0.46 eV, which would lower the zero-phonon line by as much. In our tests in GaN, this method's emission peaks were 0.15 to 0.9 eV too low.", "By this method a hole also traps itself in the perfect crystal, by 1.40 eV, so no more than the rest of its depth binds it to the defect.", "F₂ is taken as no richer than at 1000 K and 1 bar, and all else is at 0 K. With the Fermi level less than 4.80 eV below the conduction-band bottom its energy is below zero, so it would form until it had pushed the Fermi level back.", "Only the nearest neighbours are listed, so longer bonds may be left out. HSE06 often makes so wide a gap too narrow, by a few tenths of an eV or, in the widest, by over 2 eV, so levels may lie further from one edge or both than is given, and one just inside the true gap may be missed. The edges' error also passes into the formation energies of charged states, and of those with a shallow or localised carrier."]}, "run_times": {"this_property": ["Our DFT code, r²SCAN single point (12 atoms, 48 k-points): 11 s on 4 vCPUs (AMD EPYC).", "Our DFT code, HSE06 single point with band energies (12 atoms, 36 k-points, bands at 3 k-points): 51 s on 16 vCPUs (AMD EPYC).", "Our DFT code, r²SCAN single point with band energies (12 atoms, 135 k-points, bands at 4 k-points): 13 s on 4 vCPUs (AMD EPYC).", "Our DFT code, r²SCAN DFPT Γ-point phonons, permittivity and Born charges with their ground state (12 atoms, 48 k-points, further k-points of its own for the field's response): 24 s on 16 vCPUs (AMD EPYC).", "pydefect, finite-size charge corrections, 22 runs: 2 to 4 s each on 4 vCPUs (AMD EPYC), summing to 50 s.", "Our DFT code, r²SCAN single point, 3 runs (48 atoms, 1 k-point): from 32 s to 34 s (charged cell) on 4 vCPUs (Intel Xeon), summing to 99 s.", "Our DFT code, r²SCAN single point with band energies (12 atoms, 135 k-points, bands at 14 k-points): 40 s on 4 vCPUs (Intel Xeon).", "Its runs, timed or not, include those on the perfect crystal, and any on an element, but not those behind its hull of competing phases."]}}